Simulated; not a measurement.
{"formula": "Cs2KFeF6", "space_group": "Fm-3m", "property": "refractive index and optical absorption", "method": {"name": "r²SCAN+U by independent particles, moved to HSE06's gap, without excitons, local fields, phonons or spin–orbit coupling", "program": "dft", "known_error": "We have no test on magnets, and in our tests on 54 other crystals with direct gaps over 1.2 eV, it missed the refractive index measured below the gap by 3% on average."}, "notes": ["In a magnet one shift for all transitions is crude, and those within an ion's own shell, which colour many such crystals, are missing.", "The onsets share the error of HSE06's gap. In our tests on 44 magnetic insulators of 3d metals, HSE06 missed the measured gap, mostly an edge of absorption, by 0.7 eV on average, and was usually too wide.", "The remaining notes are on the crystal's structure and ground state.", "In our tests on five chlorides and bromides, the gap in r²SCAN with a U was up to 1.5 eV too narrow. We have tested no fluoride, whose gap may be several eV too narrow.", "r²SCAN+U can choose the wrong magnetic order, or give one to a crystal that really has none."], "caution": "The crystal's structure or ground state is in some doubt; see the notes after the results.", "values": {"refractive_index_at_long_wavelengths": 1.51, "electronic_permittivity": 2.29, "refractive_index_at_589_nm": 1.52, "abbe_number": 68, "onset_of_direct_absorption_at_1_per_μm_eV": 6.41, "onset_above_band_gap_eV": 1.09, "onset_of_direct_absorption_at_10_per_μm_eV": 6.62, "direct_absorption_at_589_nm_per_μm": 0, "efficiency_of_an_ideal_solar_cell_0.5_μm_thick_by_direct_absorption_percent": 0.0}, "structure": {"cell": {"a": 9.044}, "sites": [["Cs", "8c", 0.25, 0.25, 0.25], ["K", "4a", 0, 0, 0], ["Fe", "4b", 0.5, 0.5, 0.5], ["F", "24e", 0.2844, 0, 0]], "relaxed_in": "r²SCAN+U (U = 2.5 eV on Fe)", "starting_structure": "a calculated one from the Materials Project"}, "ground_state": {"method": "r²SCAN+U", "program": "dft", "energy_above_hull_meV_per_atom": 0, "magnetic_order": "ferromagnetic", "kind_of_order_is_decided_in_this_method": false}, "notes_on_the_results": {"notes": ["Every transition is moved up by 1.47 eV, which makes the least direct gap 6.37 eV, as in HSE06. The band gap in HSE06 is 5.32 eV, and without a phonon or the flip of a spin nothing is absorbed between the two.", "The transition across r²SCAN+U's least direct gap, at X, is forbidden or nearly so: its Kane energy 2|p|²/m is under 0.01 eV. The first transition at that point whose mean Kane energy is 1 eV or more lies 1.47 eV higher.", "Up to 13 eV, the mean ε₂, smoothed, has peaks of 2.0 at 6.9 eV, 1.1 at 7.8 eV, 2.5 at 9.0 eV and 2.4 at 11.7 eV.", "The remaining notes are on the crystal's structure and ground state.", "The magnetic order is undecided, since the lowest states are too close to rank with confidence.", "The gap depends on the order: in r²SCAN+U and on the same k-points, another state, with opposed spins and no net moment, has a gap that is 0.09 eV wider."]}, "run_times": {"this_property": ["HSE06 single point with band energies (10 atoms, 3×3×3 k-mesh, bands at 4 k-points, spin-polarised): 11 s on 16 vCPUs (AMD EPYC).", "r²SCAN+U single point with independent-particle optics, 2 runs (10 atoms, 6×6×6 k-mesh, spin-polarised): 21 s (1 k-point for the optics, 28 empty bands) and 3.0 min (42 empty bands) on 4 vCPUs (AMD EPYC).", "Together these used 16 vCPU-minutes."]}}